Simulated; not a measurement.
{"material": "amorphous Sb₂₁Se₇₉", "family": "selector and phase-change alloys", "design": {"base": "Se", "second": "Sb", "second_percent": 21, "third": null, "third_percent": 0, "fourth": null, "fourth_percent": 0}, "nominal_atomic_percent": {"Sb": 21.0, "Se": 79.0}, "method": "A learned potential (a NEP) made 4 melts of about 100 atoms at 1400 K. The DFT code then cooled them on r²SCAN+rVV10's own forces, from 1200 to 300 K at 14 K/ps under 0.3 GPa, at Γ, with large-core PAW datasets, a cutoff of 300 eV, a smearing of 0.15 eV, steps of 10 fs and a loose convergence of the electrons. It then relaxed the atoms and the volume at 0 K, with its usual datasets. The load was chosen to bring six trial glasses near their measured densities when a learned potential cooled them. So fast a quench leaves more disorder than a real glass has, and the composition may really crystallise or unmix. The DFT code calculated the cells in r²SCAN+rVV10 at Γ, without spin. A cell counts as relaxed if no force is over 0.15 eV/Å. A learned potential proposes how the ions follow a strain or a field, and directions in which it slides are pinned. That can leave one cell's modulus a fifth too high. The moduli are Voigt's averages, an upper bound. Neighbours are counted within 0.4 Å of the sum of their covalent radii but not across four-membered rings, and their means are over the atoms. The mean bond length averages each kind of bond's median. The formation energy is from the elements' crystals, in the same build and at the same cutoff but on their own k-meshes, with no correction. The electrons' responses are plain r²SCAN's. ε∞ and the Born charges are by perturbation theory, on a shifted 2×2×2 mesh. The spectrum is the DFT code's, of independent electrons on a 2×2×2 mesh, with the empty bands raised by HSE06's shift. Tauc's line is fitted where α is 100,000 to 400,000 per cm. The index is at 1550 nm, from that spectrum alone. The index leaves out the defects' absorption, below the Tauc gap or under 0.25 eV in r²SCAN. From that cut up to the foot of the range of Tauc's fit, or to 0.2 eV above the cut if that is higher, ε₂ is capped by a curve of Tauc's form, (1 − cut/E)², which is scaled to meet the spectrum there, so that ε₂ falls to zero with no step. That shape is a choice. The index's standard error holds the cut and the cap still. A nearly gapless cell's index can be a fifth from the others'. In plain r²SCAN the mean gap of the cells is 1.16 eV at Γ, but 1.10 eV on the spectrum's mesh, so a gap at Γ can overstate a cell's band gap.", "check_against_measurements": "None of these values has been checked against measurements.", "density_g_per_cm3": {"mean": 4.636, "standard_error": 0.022, "cells": 4}, "youngs_modulus_gpa": null, "refractive_index": {"mean": 2.864, "standard_error": 0.015, "cells": 4}, "static_dielectric_constant": {"mean": 13.59, "standard_error": 0.99, "cells": 4}, "tauc_gap_ev": {"mean": 1.425, "standard_error": 0.024, "cells": 4}, "mean_coordination": {"mean": 2.239, "standard_error": 0.006, "cells": 4}, "mean_bond_length_angstrom": {"mean": 2.509, "standard_error": 0.004, "cells": 4}, "formation_energy_ev_per_atom": {"mean": -0.046, "standard_error": 0.001, "cells": 4}, "reuss_lower_bound_on_youngs_modulus_gpa": null, "neighbours": {"Sb": {"Se": {"number": 3.06, "median_distance_angstrom": 2.62}}, "Se": {"Sb": {"number": 0.811, "median_distance_angstrom": 2.62}, "Se": {"number": 1.211, "median_distance_angstrom": 2.36}}}, "spectrum": {"note": "Near and below the gap it includes the defect states that so fast a quench leaves. There one cell's transition can dominate, and so coarse a mesh can exaggerate it.", "photon_energy_ev": [0.4, 0.9, 1.4, 1.9, 2.4, 2.9, 3.4, 3.9, 4.4], "epsilon_2": [0.0, 0.0, 0.006, 1.485, 5.404, 8.082, 9.708, 10.228, 9.755]}, "each_cells_hse06_gap_between_levels_at_gamma_ev": [1.466, 1.706, 1.729, 1.694], "hse06_shift_of_the_spectrum_ev": 0.492, "each_cells_refractive_index": [2.888, 2.862, 2.884, 2.821], "notes_on_the_results": {"why_null": "Values of youngs_modulus_gpa and reuss_lower_bound_on_youngs_modulus_gpa that aren't known to be sound are left out.", "remarks": ["HSE06's highest filled and lowest empty levels at Γ may be a defect's.", "HSE06's shift is how much further apart it puts the six levels on each side of the gap, on average, than r²SCAN does.", "Tauc's line is fitted to the cells' mean r²SCAN spectrum of independent electrons, raised by HSE06's shift, where α is 100,000 to 400,000 cm⁻¹.", "The cells that have a spectrum have a mean density of 4.636 g/cm³.", "The index depends on the place and the shape of its cut. With a linear ramp from 0.2 eV below the cut to 0.2 eV above it, in place of the cap, it would be 2.864."]}, "run_times": ["melt and quench on a learned NEP in LAMMPS, and an anneal on PET-MAD-S 1.6, of which only 4 hot melts are used here, 6 runs (97 to 104 atoms): 848 to 948 s each on 4 vCPUs (AMD EPYC).", "r²SCAN+rVV10 dynamics in the DFT code, for one of a quench's four stages, 16 runs (97 to 104 atoms): 2,321 to 7,985 s each on 16 vCPUs (AMD EPYC, Intel Xeon).", "r²SCAN+rVV10 relaxation, 4 runs (97 to 104 atoms): 176 to 842 s each on 8 vCPUs (Intel Xeon).", "r²SCAN+rVV10 elastic constants in the DFT code, with the ions' moves proposed by the learned potential PET-MAD-S 1.6, 4 runs (97 to 104 atoms): 171 to 510 s each on 16 vCPUs (AMD EPYC, Intel Xeon).", "r²SCAN optical spectrum and HSE06 levels in the DFT code, 4 runs (97 to 104 atoms): 176 to 381 s each on 16 vCPUs (Intel Xeon).", "r²SCAN response to a field in the DFT code, 4 runs (97 to 104 atoms): 479 to 2,306 s each on 16 vCPUs (Intel Xeon).", "r²SCAN+rVV10 force constants in the DFT code, along moves proposed by the learned potential PET-MAD-S 1.6, 4 runs (97 to 104 atoms): 194 to 1,966 s each on 16 vCPUs (AMD EPYC, Intel Xeon)."]}